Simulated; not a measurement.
{"formula": "MgInCrO4", "space_group": "P4_122", "property": "effective masses", "method": {"name": "r²SCAN+U without spin–orbit coupling or phonons, as the bare bands' conductivity masses, averaged over each edge's carriers at 300 K", "program": "The DFT code and BoltzTraP2 26.3.1"}, "notes": ["A carrier's mass is the harmonic mean over directions.", "The distance to the next band is the least at one k-point, among the states within 0.1 eV of the edge.", "Spin–orbit coupling on its heavy atoms can change the masses markedly.", "The moments are held in their order, which a real crystal may have lost at 300 K. Another order, even of nearly the same energy, can halve or double a heavy mass.", "These masses can depend strongly on the U, and with the same U two codes differed by a quarter in one of our tests. Real carriers in such a crystal may hop as small polarons, which are left out.", "The remaining notes are on the crystal's structure and ground state.", "In our tests on oxides, the gap in r²SCAN with a U missed measured ones by 0.5 eV on average, and was about as often too wide as too narrow.", "r²SCAN+U can choose the wrong magnetic order, or give one to a crystal that really has none."], "caution": "Some of these results are doubtful; see the notes after them.", "structure": {"cell": {"a": 6.083, "c": 8.568}, "sites": [["Mg", "4a", 0, 0.2488, 0], ["In", "4c", 0.2505, 0.2505, 0.375], ["Cr", "4b", 0.5, 0.2495, 0], ["O", "8d", 0.0292, 0.259, 0.7579], ["O", "8d", 0.2583, 0.4753, 0.983]], "relaxed_in": "r²SCAN+U (U = 1 eV on Cr)", "starting_structure": "a calculated one from the Open Quantum Materials Database"}, "values": {"electron_mass_mₑ": 0.41, "electron_masses_by_direction_mₑ": {"in the ab plane": 0.41, "along c": 0.4}, "electron_density_of_states_mass_mₑ": 0.39, "effective_density_of_conduction_states_at_300_K_per_cm3": 6.2e+18, "distance_to_the_next_conduction_band_of_its_spin_eV": 0.82, "hole_mass_mₑ": 19, "hole_masses_by_direction_mₑ": {"in the ab plane": 17, "along c": 22}, "hole_density_of_states_mass_mₑ": 14, "effective_density_of_valence_states_at_300_K_per_cm3": 1.4e+21, "distance_to_the_next_valence_band_of_its_spin_eV": 0.0}, "ground_state": {"method": "r²SCAN+U", "program": "dft", "energy_above_hull_meV_per_atom": 24, "magnetic_order": "antiferromagnetic"}, "notes_on_the_results": {"notes": ["The magnetic cell is twice as large as the crystal's primitive cell. That folds the bands, so the next band can be the same one, brought from another wavevector."], "on_the_method": {"known_error": "We have no test on magnets or on bands as narrow as its holes', whose masses depend strongly on the functional and the U, and whose real carriers often hop as small polarons."}}, "run_times": {"this_property": ["r²SCAN+U single point with band energies, 7 runs (56 atoms, 54 k-points, spin-polarised): from 70 s (bands at 18 k-points) to 6.2 min (bands at 160 k-points) on 16 vCPUs (AMD EPYC), summing to 30 min.", "BoltzTraP2, band interpolation and Boltzmann transport (56 atoms, 26 bands, 118 irreducible k-points): 6 s on 4 vCPUs (Intel Xeon).", "Together these used 7.9 vCPU-hours."]}}